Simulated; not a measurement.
{"material": "Cu(111) on MoB(110) (α-MoB structure)", "family": "metal films on borides", "design": {"metal": "Cu(111)", "substrate": "MoB(110)"}, "interface": "Cu(111) on MoB(110) (α-MoB structure)", "metal_structure": "fcc", "model": "A clean film on a clean face, at 0 K. It is strained to a common cell with at least six of its atoms to a layer, and never to a smaller one or a multiple of that, even where the two lattices match, so it usually meets the face at many different sites. The work of adhesion is the work to part them, or twice the metal's surface energy if that is less. The contact angle follows from it by the Young–Dupré equation.", "method": "r²SCAN+rVV10 with PAW at 450 eV, in the DFT code. The learned potential PET-MAD searched for the face's reconstruction and the film's placing, and DFT relaxed the lowest that it found, with the ceramic's lower half held and the film's outer layers rigid. There is no dipole correction. Each material's crystal and surface energy, and an insulator's band edges, were calculated once beforehand, and aren't among this design's timed runs.", "check_against_measurements": {"summary": "The work of adhesion was compared with published wetting, mostly read at second hand (Samsonov 1973, Passerone 2006 and 2007, and others). Nearly all is of liquid drops, whose works were divided by 0.78, the median ratio of the liquids' measured tensions to the calculated surface energies. On 18 pairs, changes were 1.21 J/m² off, against 1.36 for predicting none. All 18 were calculated to wet fully, though 13 were measured at over 90°, perhaps on oxidised faces. Each value is then twice the metal's surface energy, whatever the substrate. With one disputed pair, Cu on TiB₂, the method is no better than predicting no change. The height is unchecked. Those pairs are all on TiB₂, ZrB₂ and HfB₂, so the other borides are unchecked, as are films of Sb, Bi and compounds.", "properties": {"work of adhesion": {"bar": "missed, with an error in a change of 1.21 J/m² where at most 0.45 was allowed, and 55% of signs right where 80% were needed", "least_change_taken_as_resolved": "1.3 J/m²"}}}, "work_of_adhesion_J_per_m2": 3.6, "work_to_part_J_per_m2": 3.6, "work_to_part_before_sides_relax_J_per_m2": 4.43, "work_to_part_by_PET_MAD_J_per_m2": 2.95, "given_back_as_sides_relax_J_per_m2": {"film": 0.6, "ceramic": 0.23}, "contact_angle_degrees": 20, "metal_surface_energy_J_per_m2": 1.85, "ceramic_surface_energy_mean_of_both_faces_J_per_m2": 3.14, "first_layer_above_highest_ceramic_atom_angstrom": 1.58, "first_layer_to_nearest_ceramic_atom": {"Cu–Mo": {"least_angstrom": 2.52, "mean_angstrom": 2.64, "film_atoms": 7, "film_atoms_near_the_least": 7, "near_means_within_angstrom": 0.35}, "Cu–B": {"least_angstrom": 2.16, "mean_angstrom": 2.27, "film_atoms": 7, "film_atoms_near_the_least": 6, "near_means_within_angstrom": 0.35}}, "in_the_top_angstrom_of_a_cell_of_the_bare_face": "4 B and 2 Mo", "area_angstrom2": 37.2, "film_principal_strains": [0.009, -0.0394], "angle_as_laid_between_film_shortest_in_plane_bond_and_face_shortest_repeat_degrees": 28.8, "k_mesh": [6, 3, 1], "crystals": ["MoB is indexed in I41/amd, with a = 3.111 Å, c = 16.931 Å, as DFT relaxed it. It started from the Crystallography Open Database's entry 9008953, which PET-MAD relaxed first."], "structure_relaxed_by_PET_MAD": {"cell_angstrom": [[-1.107, 4.259, 0.0], [-8.747, 0.0, 0.0], [0.0, 0.0, 26.811]], "elements": ["Mo", "Mo", "B", "B", "Mo", "Mo", "B", "B", "Mo", "Mo", "B", "B", "Mo", "Mo", "B", "B", "Mo", "Mo", "B", "B", "Mo", "Mo", "B", "B", "Mo", "Mo", "B", "B", "Mo", "Mo", "B", "B", "Cu", "Cu", "Cu", "Cu", "Cu", "Cu", "Cu", "Cu", "Cu", "Cu", "Cu", "Cu", "Cu", "Cu", "Cu", "Cu", "Cu", "Cu", "Cu", "Cu", "Cu", "Cu", "Cu", "Cu", "Cu", "Cu", "Cu", "Cu"], "positions_angstrom": [[-6.034, 2.976, 5.65], [-3.82, 1.282, 5.649], [-3.716, 3.599, 5.5], [-6.136, 0.658, 5.5], [-8.128, 1.3, 6.621], [-1.726, 2.958, 6.621], [-1.691, 0.676, 6.202], [-8.16, 3.583, 6.207], [-5.476, 0.832, 7.715], [-4.378, 3.426, 7.715], [-3.102, 1.463, 7.713], [-6.753, 2.795, 7.712], [-8.708, 3.42, 8.771], [-1.146, 0.839, 8.771], [-2.38, 2.791, 8.771], [-7.473, 1.468, 8.771], [-6.06, 2.97, 9.918], [-3.793, 1.29, 9.92], [-3.664, 3.593, 9.924], [-6.19, 0.665, 9.922], [-8.171, 1.305, 10.972], [-1.681, 2.957, 10.973], [-1.835, 0.653, 10.963], [-8.022, 3.604, 10.959], [-5.536, 0.821, 12.112], [-4.324, 3.426, 12.113], [-3.144, 1.463, 12.202], [-6.708, 2.786, 12.196], [-8.736, 3.434, 13.049], [-1.105, 0.821, 13.046], [-2.338, 2.754, 13.26], [-7.507, 1.495, 13.265], [-5.966, 2.989, 14.222], [-5.057, 5.483, 14.212], [-3.568, 3.619, 14.908], [-8.129, 2.297, 15.255], [-7.44, 4.859, 14.992], [-11.678, 6.092, 15.262], [-9.909, 4.182, 15.287], [-6.262, 4.09, 17.0], [-4.596, 2.262, 16.664], [-3.997, 4.802, 17.103], [-8.625, 3.605, 17.236], [-7.966, 5.975, 17.226], [-11.071, 3.038, 17.254], [-10.385, 5.473, 17.266], [-6.663, 5.577, 19.255], [-4.939, 3.751, 19.255], [-3.216, 1.926, 19.255], [-9.004, 4.968, 19.255], [-7.28, 3.143, 19.255], [-11.345, 4.36, 19.255], [-9.621, 2.535, 19.255], [-5.925, 2.737, 21.311], [-5.308, 5.171, 21.311], [-3.584, 3.346, 21.311], [-8.266, 2.129, 21.311], [-7.649, 4.563, 21.311], [-11.714, 5.779, 21.311], [-9.99, 3.954, 21.311]]}, "structure_relaxed_by_DFT": {"cell_angstrom": [[-1.107, 4.259, 0.0], [-8.747, 0.0, 0.0], [0.0, 0.0, 26.811]], "elements": ["Mo", "Mo", "B", "B", "Mo", "Mo", "B", "B", "Mo", "Mo", "B", "B", "Mo", "Mo", "B", "B", "Mo", "Mo", "B", "B", "Mo", "Mo", "B", "B", "Mo", "Mo", "B", "B", "Mo", "Mo", "B", "B", "Cu", "Cu", "Cu", "Cu", "Cu", "Cu", "Cu", "Cu", "Cu", "Cu", "Cu", "Cu", "Cu", "Cu", "Cu", "Cu", "Cu", "Cu", "Cu", "Cu", "Cu", "Cu", "Cu", "Cu", "Cu", "Cu", "Cu", "Cu"], "positions_angstrom": [[-6.034, 2.976, 5.65], [-3.82, 1.282, 5.649], [-3.716, 3.599, 5.5], [-6.136, 0.658, 5.5], [-8.128, 1.3, 6.621], [-1.726, 2.958, 6.621], [-1.691, 0.676, 6.202], [-8.16, 3.583, 6.207], [-5.476, 0.832, 7.715], [-4.378, 3.426, 7.715], [-3.102, 1.463, 7.713], [-6.753, 2.795, 7.712], [-8.708, 3.42, 8.771], [-1.146, 0.839, 8.771], [-2.38, 2.791, 8.771], [-7.473, 1.468, 8.771], [-6.054, 2.968, 9.91], [-3.799, 1.291, 9.912], [-3.668, 3.597, 9.911], [-6.186, 0.662, 9.906], [-8.168, 1.31, 10.952], [-1.686, 2.954, 10.958], [-1.833, 0.663, 10.953], [-8.023, 3.597, 10.947], [-5.553, 0.841, 12.083], [-4.307, 3.414, 12.089], [-3.119, 1.463, 12.181], [-6.725, 2.797, 12.182], [-8.756, 3.44, 13.036], [-1.078, 0.831, 13.038], [-2.351, 2.755, 13.255], [-7.488, 1.508, 13.246], [-5.965, 2.998, 14.2], [-5.059, 5.478, 14.161], [-3.588, 3.627, 14.852], [-8.144, 2.255, 15.196], [-7.421, 4.856, 14.937], [-11.697, 6.085, 15.226], [-9.92, 4.152, 15.265], [-6.254, 4.072, 16.975], [-4.599, 2.231, 16.562], [-3.994, 4.788, 17.07], [-8.615, 3.585, 17.176], [-7.961, 5.958, 17.167], [-11.077, 3.019, 17.208], [-10.382, 5.456, 17.216], [-6.665, 5.569, 19.195], [-4.941, 3.744, 19.195], [-3.217, 1.919, 19.195], [-9.006, 4.96, 19.195], [-7.282, 3.135, 19.195], [-11.347, 4.352, 19.195], [-9.623, 2.527, 19.195], [-5.927, 2.73, 21.251], [-5.31, 5.163, 21.251], [-3.586, 3.338, 21.251], [-8.268, 2.121, 21.251], [-7.651, 4.555, 21.251], [-11.716, 5.772, 21.251], [-9.992, 3.946, 21.251]]}, "run_times": ["search of a film's placings with PET-MAD (60 atoms): 53 s on 16 vCPUs (AMD EPYC).", "r²SCAN+rVV10 relaxation of a slab, 5 runs (28 to 60 atoms): 29 to 330 s each on 16 vCPUs (AMD EPYC)."]}